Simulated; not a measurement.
{"material": "amorphous As₂₉Ga₁₈S₅₃", "nominal_atomic_percent": {"As": 29.0, "Ga": 18.0, "S": 53.0}, "how_its_cells_were_made": "A learned potential (a NEP) cooled 6 melts of about 100 atoms (starting temperature 1200 K) at 0.7 K/ps, under 0.3 GPa, and another, PET-MAD, annealed them. VASP, in r²SCAN+rVV10 without spin, then relaxed each glass's atoms and volume at 0 K. The melts were cooled under a load, which was chosen to bring six trial glasses near their measured densities. So fast a quench leaves more disorder than a real glass has, and the composition may really crystallise or unmix.", "cell": "Number 6 of 6. One cell's values scatter about the glass's.", "atoms_in_the_cell": {"As": 30, "Ga": 18, "S": 54}, "structure": {"method": "A learned potential's quench, last relaxed in r²SCAN+rVV10 by our DFT code.", "cubic_cell_side_angstrom": 13.633, "positions_angstrom": {"As": [[8.22, 7.07, 0.57], [1.93, 11.23, 2.06], [5.22, 2.12, 4.51], [9.21, 9.92, 7.17], [1.7, 3.57, 1.45], [5.52, 2.14, 7.94], [12.81, 10.29, 9.82], [4.29, 7.59, 8.97], [3.64, 13.62, 11.91], [5.04, 3.89, 6.22], [5.75, 12.46, 11.32], [13.39, 6.12, 7.75], [11.3, 4.82, 7.01], [2.61, 3.97, 6.68], [5.73, 12.18, 6.07], [8.52, 10.77, 4.93], [10.7, 4.03, 9.32], [8.85, 3.14, 12.58], [0.28, 0.35, 13.38], [4.55, 5.72, 1.06], [8.04, 0.74, 12.44], [10.96, 10.97, 4.6], [8.48, 8.59, 3.9], [11.66, 8.49, 11.33], [3.43, 5.44, 12.41], [9.76, 6.75, 7.29], [9.04, 9.33, 1.47], [13.63, 12.4, 3.29], [6.65, 0.9, 6.12], [12.43, 4.27, 4.31]], "Ga": [[0.2, 3.73, 11.38], [1.49, 8.07, 10.92], [2.15, 11.61, 5.68], [8.0, 1.86, 2.44], [8.53, 12.58, 9.44], [5.53, 2.53, 13.55], [10.43, 13.19, 1.98], [10.42, 11.46, 12.24], [10.6, 4.76, 1.8], [2.8, 8.42, 0.94], [1.29, 1.56, 9.19], [6.35, 7.89, 6.39], [7.17, 9.83, 12.25], [4.8, 10.18, 3.35], [7.19, 5.11, 8.57], [13.25, 8.92, 6.26], [0.86, 1.81, 5.21], [11.82, 0.58, 10.47]], "S": [[9.63, 12.12, 7.57], [13.42, 7.51, 12.26], [4.19, 7.44, 6.72], [2.21, 6.74, 9.25], [0.62, 6.94, 5.82], [12.72, 1.44, 8.65], [0.86, 9.59, 1.03], [10.94, 10.96, 2.32], [1.32, 10.2, 10.28], [1.93, 3.71, 4.52], [6.65, 0.78, 0.88], [6.89, 3.39, 3.58], [6.33, 12.96, 9.21], [5.36, 12.29, 3.83], [10.23, 6.24, 0.14], [7.51, 2.93, 8.76], [4.15, 3.52, 1.56], [11.18, 9.63, 13.29], [12.6, 1.95, 12.37], [9.22, 0.37, 3.6], [2.53, 10.02, 4.03], [1.75, 13.54, 4.19], [0.15, 11.09, 6.56], [12.33, 8.09, 8.26], [5.23, 10.29, 11.26], [2.04, 1.5, 0.49], [3.71, 12.07, 7.15], [12.75, 0.37, 1.86], [9.56, 0.81, 10.28], [9.97, 13.43, 13.37], [8.88, 10.71, 10.8], [12.14, 5.1, 10.7], [9.27, 5.99, 9.44], [12.39, 12.18, 11.34], [7.62, 10.78, 0.7], [2.84, 6.54, 2.24], [1.97, 13.4, 10.4], [10.22, 4.79, 3.99], [1.28, 4.95, 13.23], [4.61, 9.73, 1.17], [7.62, 7.61, 12.16], [4.75, 1.92, 11.54], [12.81, 4.3, 1.99], [7.11, 9.41, 7.89], [1.95, 3.46, 10.12], [9.66, 2.76, 1.05], [5.25, 5.57, 9.53], [11.56, 8.83, 4.69], [3.32, 7.71, 12.38], [2.29, 1.69, 7.07], [6.19, 8.35, 4.08], [6.95, 4.22, 12.97], [12.31, 2.03, 4.92], [7.71, 5.94, 6.43]]}}, "density": {"method": "The volume that VASP's r²SCAN+rVV10 gave after the learned potential's quench.", "known_error": "It was about 4% under the measured density in 32 chalcogenide glasses and films.", "g_per_cm3": 3.43}, "thermal_conductivity": {"method": "Calculated by the harmonic theory of Allen and Feldman, in r²SCAN+rVV10 without spin, by our plane-wave PAW DFT code. That relaxed the cell's atoms again at its volume, to 0.003 eV/Å, and found its force constants by perturbation theory, at 420 eV and Γ. They were interpolated to 4×4×4 wavevectors. The long-ranged forces of the Born charges are left out in this cell, where the filled and empty levels at that k-point, which may be a defect's, lie within 0.5 eV, and the levels there are smeared by 0.05 eV. A mode's diffusivity sums its couplings to the others by the heat flux, and we gave that sum's delta function a Gaussian's standard deviation of 0.56 meV, which is four spacings of the lower half of the modes. The modes have Bose–Einstein statistics, and the structure is frozen at every temperature. Anharmonicity, the long free paths of sound waves, any electrons' heat and a film's interfaces are left out.", "known_error": "It usually reads low, and it failed its check on changes. For about 35 chalcogenide glasses and films at room temperature, it gave a median of about 0.75 of the measured value, and 0.6 to 1.15 for eight in ten. Most bulk selenides read about 0.7, as did Ge₂Sb₂Te₅, the best-measured film, while one laboratory's films and two Te-rich glasses mostly read high. It followed the changes among bulk Ge–Ga–Se glasses, but among like tellurides it did worse than assuming none. Other temperatures are unchecked, and many such glasses soften or crystallise below 600 K.", "at_300_k_w_per_m_k": 0.23, "along_x_y_and_z_at_300_k_w_per_m_k": [0.254, 0.23, 0.206], "by_temperature_w_per_m_k": {"100 K": 0.193, "150 K": 0.212, "200 K": 0.222, "250 K": 0.227, "300 K": 0.23, "400 K": 0.233, "500 K": 0.235, "600 K": 0.236}}, "run_times": ["r²SCAN+rVV10 relaxation, perturbation theory and Allen–Feldman sums in our DFT code (102 atoms): 2,189 s on 16 vCPUs (AMD EPYC)."]}